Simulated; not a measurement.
{"formula": "TiFe4P2", "space_group": "P4_2/mnm", "property": "electric field gradients and quadrupole couplings", "method": {"name": "r²SCAN", "program": "dft", "known_error": "In our tests on 74 crystals, none a known magnet or with a U, 83 quadrupole couplings lay typically 10% from the measured ones, but small ones can be far off, and in four salts with nearly degenerate d orbitals Fe's Mössbauer splittings were mostly 1.6 to 3 times too large."}, "notes": ["The gradients are for atoms at rest. Vzz is the tensor's principal value of largest size. A coupling is the size of eQVzz/h, for the isotope's tabulated quadrupole moment Q (Stone, IAEA, INDC(NDS)-0833, 2021).", "The gradients are those of the magnetic state, whose order, uneven filling of the orbitals or slight distortion can give a site a gradient or an asymmetry that the structure's symmetry forbids. Where it makes a site's atoms differ, the largest is given. An NQR line leaves out the hyperfine field of that order, which would split it.", "The remaining notes are on the crystal's structure and ground state.", "r²SCAN puts the magnetic metals Cr, Fe and Co too low in energy beside many of their compounds, so one that has been made can seem unstable, most of all where that element is among its competing phases.", "r²SCAN can give a metal moments that are too large, or that the real one lacks, and can choose the wrong order."], "caution": "Some of these results are doubtful; see the notes after them.", "structure": {"cell": {"a": 6.938, "c": 3.568}, "sites": [["Ti", "2a", 0, 0, 0], ["Fe", "8i", 0.1601, 0.5922, 0], ["P", "4f", 0.296, 0.296, 0]], "relaxed_in": "r²SCAN", "starting_structure": "a calculated one from the Alexandria database"}, "values": {"sites": {"Ti": {"Vzz_1e21_V_per_m2": 0.5, "asymmetry": 0.38, "Vzz_axis": "at right angles to c (towards a neighbouring P)", "isotope": "49Ti", "quadrupole_coupling_size_MHz": 3.0, "highest_NQR_line_MHz": 0.633}, "Fe": {"Vzz_1e21_V_per_m2": -3.25, "asymmetry": 0.45}, "P": {"Vzz_1e21_V_per_m2": 1.64, "asymmetry": 0.12}}}, "ground_state": {"method": "r²SCAN", "program": "dft", "energy_above_hull_meV_per_atom": 96, "magnetic_order": "ferromagnetic"}, "notes_on_the_results": {"notes": ["At Fe and P, a coarser mesh of k-points may change the gradient by up to a quarter, or by 0.04 × 10²¹ V/m² where it is small."]}, "run_times": {"this_property": ["r²SCAN single point with electric field gradients, 2 runs (14 atoms, spin-polarised): 48 s (504 k-points) and 98 s (1,078 k-points) on 16 vCPUs (Intel Xeon)."]}}